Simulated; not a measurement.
{"formula": "BaSrSiO4", "space_group": "P2_1/m", "property": "orbital make-up of the electronic states", "method": {"name": "r²SCAN, with Löwdin's projections of the states", "program": "our DFT code", "known_error": "In our tests on 61 crystals, our DFT code and VASP agreed within 0.05 eV on a centre and 1 point on a share nine times in ten, but another choice of orbitals often changes a share by 10 to 60% of itself, and typically moves a centre by 0.1 eV, or by 0.3 for an early metal's d and 0.7 for a metal's p."}, "notes": ["Our DFT code projects the states on free atoms' orbitals, made orthogonal by Löwdin's method, and our own script averages over energy, so counts and shares are approximate.", "A shell's centre is the mean energy of the middle 80% of its filled states, over all its element's atoms, and its marks are the means around their 10% and 90% points. Its count includes its share of the bonds, so a formally empty shell has one too.", "What a shell has below the lowest energy that is counted, as in the 2s bands of N, O and F, is left out, so its count can be short.", "Energies are from the valence-band top, and states are counted down to −12 eV, or −17 for Ba 5p. A shell may have gaps between its marks, so its centre is a mean and needn't be a level. Weight in a distant band can pull a mark far out, and the centre too.", "The shares of the highest filled and the lowest empty state are means over any states that are degenerate with them. Those within 0.3 eV can differ, since a flatter band nearby can outweigh that state.", "The empty d shells of Ba and Sr are projected on for the shares, and not for the counts.", "The d shells of Ba and Sr are wide enough to take in part of the neighbours' states, so their weight in the filled states can be too high.", "These states are calculated without spin–orbit coupling, which would split Ba 5p.", "The remaining notes are on the crystal's structure and ground state.", "The gap in r²SCAN is typically 20 to 30% too narrow, by our tests."], "caution": "Some of these results are doubtful; see the notes after them.", "structure": {"cell": {"a": 5.589, "b": 5.797, "c": 7.3, "beta": 109.53}, "sites": [["Ba", "2e", 0.1864, 0.25, 0.4212], ["Sr", "2e", 0.3058, 0.25, 0.974], ["Si", "2e", 0.7273, 0.25, 0.8012], ["O", "2e", 0.8802, 0.25, 0.0357], ["O", "2e", 0.9228, 0.25, 0.6768], ["O", "4f", 0.4606, 0.5249, 0.2514]], "relaxed_in": "r²SCAN", "starting_structure": "a calculated one, made by putting other elements into a structure from the Materials Project or the Crystallography Open Database and relaxing it with the learned potential PET-OMat"}, "values": {"filled_shells": {"Ba 5p": {"electrons_per_atom": 5.9, "centre_eV": -10.42, "lower_mark_eV": -10.6, "upper_mark_eV": -9.6}, "Si 3p": {"electrons_per_atom": 0.9, "centre_eV": -3.15, "lower_mark_eV": -3.6, "upper_mark_eV": -2.3}, "O 2p": {"electrons_per_atom": 5.3, "centre_eV": -1.63, "lower_mark_eV": -3.9, "upper_mark_eV": -0.3}}, "shares_within_0.3_eV_of_the_valence_band_top_percent": {"O 2p": 94, "Ba 5d": 2, "Sr 4d": 2, "the rest": 2}, "shares_within_0.3_eV_of_the_conduction_band_bottom_percent": {"Ba 5d": 13, "Sr 4d": 12, "O 2p": 3, "Si 3p": 1, "the rest": 71}, "shares_of_the_highest_filled_state_percent": {"O 2p": 97, "Sr 4d": 2, "the rest": 1}, "shares_of_the_lowest_empty_state_percent": {"Sr 4d": 9, "Ba 5d": 9, "O 2p": 1, "the rest": 80}}, "ground_state": {"method": "r²SCAN", "program": "our DFT code", "energy_above_hull_meV_per_atom": 67, "magnetic_order": "none"}, "notes_on_the_results": {"notes": ["The highest energy at which Ba 5p holds most of the states is −10.23 eV, and the next band begins 5.05 eV above that.", "The rest of the states lies in shells that aren't named, such as most elements' outer s, or in no orbital, as between the atoms. At the conduction-band bottom it is so large that the named shells are a poor description. Most metals' empty p shells aren't projected on, so their neighbours' counts and shares take in part of that weight.", "The remaining notes are on the crystal's structure and ground state.", "The crystal lies 67 meV per atom above another structure of this formula, one built by analogy with a form of SrPbSiO₄, in space group P2_12_12_1."]}, "run_times": {"this_property": ["Our DFT code, r²SCAN single point with density of states, 2 runs (14 atoms, 100 k-points, 880-point k-mesh for the density of states): 25 to 27 s each on 16 vCPUs (AMD EPYC).", "Of these, the runs added for the analysis of the shells (methods run: r²SCAN) used 7.2 vCPU-minutes.", "Of these, the runs added for the analysis of the band edges (methods run: r²SCAN) used 6.7 vCPU-minutes.", "A calculation may also rest on runs that weren't added for it."]}}